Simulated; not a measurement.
{"formula": "AgZn2GaTe4", "space_group": "I-42m", "property": "lattice thermal conductivity", "of": {"temperature_K": 600}, "method": {"name": "the phonons' Boltzmann equation with three-phonon, four-phonon and isotope scattering, and wave-like tunnelling between branches, on forces from r²SCAN+rVV10", "program": "The DFT code, phono3py 4.13 and FourPhonon 1.3, with our own scripts for the force constants", "known_error": "In our tests near 300 K, some in PBEsol, crystals that were too anharmonic for this method or had imaginary modes came out at 0.3 to 4 times the measured value."}, "notes": ["The crystal is taken as perfectly ordered, and any mixing of its elements on one kind of site, as in a solid solution, would usually lower the conductivity, and greatly if their masses differ widely.", "Wavevectors q are in the reciprocal axes of the conventional cell.", "The values leave out spin–orbit coupling.", "The remaining notes are on the crystal's structure and ground state.", "r²SCAN+rVV10 puts Cu's and Ag's filled d levels too high, so such a compound's gap is typically 0.6 to 1.1 eV too narrow, and can close.", "With spin–orbit coupling a gap in r²SCAN+rVV10 is usually too narrow, so it needn't be nearer the real one than the gap without."], "caution": "Some of these results are doubtful; see the notes after them.", "structure": {"cell": {"a": 6.201, "c": 12.104}, "sites": [["Ag", "2a", 0, 0, 0], ["Zn", "4d", 0, 0.5, 0.25], ["Ga", "2b", 0, 0, 0.5], ["Te", "8i", 0.2411, 0.2411, 0.3717]], "relaxed_in": "r²SCAN+rVV10", "starting_structure": "a guess, made by putting other elements into a structure that a learned potential had relaxed, and scaling its cell"}, "values": {"conductivity_W_per_m_K": null}, "ground_state": {"method": "r²SCAN+rVV10", "program": "dft", "energy_above_hull_meV_per_atom": 5, "magnetic_order": "none"}, "notes_on_the_results": {"notes": ["The conductivity isn't settled, since in displacements as large as thermal motion's at 600 K the cubic forces are 30.8% of the harmonic ones, and we trust force constants of the lattice at rest only up to 30%. Its phonons' widths are on average 3.9% of their frequencies. The fitted force constants give no imaginary phonon.", "The solution itself came to 1.92 W/(m K), as a mean over directions. That and the figures below may be far off, and count as no values. In our tests, crystals that were too anharmonic mostly came out at 0.4 to 0.9 times their measured conductivities, but CuI at 4 times. The force constants were fitted to the forces in 140 randomly displaced supercells, with Born charges found by perturbation theory with r²SCAN.", "By direction, the solution came to 1.97 W/(m K) in the plane of a and b, and 1.83 along c.", "The heat capacity is 1.41 MJ/(m³ K). In displacements as large as classical thermal motion's, the cubic forces are 31% of the harmonic ones. The strongest bonds set that figure, which says little of a loosely held atom. Over all the modes, most of which carry little heat, the phonons' widths are on average 3.9% of their frequencies, and would be 1.9% without four-phonon scattering. Four-phonon collisions make 33% of the scattering of those that carry the heat.", "Half of the heat is carried by phonons below 26 cm⁻¹, and nine tenths below 76, in a spectrum that reaches 219 and whose widest gap runs from 151 to 165. Half is carried by free paths of over 58 nm, in modes that hold 0.55% of the heat capacity. Half is carried by phonons that are faster than 1.8 km/s, and half by those that live longer than 27 ps. These medians follow whichever modes still carry the heat, so more scattering can raise them.", "By frequency, 36% of the heat is carried below 20 cm⁻¹, and from there, in steps of 10 cm⁻¹, the shares are 26, 11, 5, 5, 5, 3, 3 and 2%, with 4% above 100. By branch, counted from the lowest at each wavevector, the first 6 carry 31, 25, 18, 3, 4 and 2%, and the other 18 together 17%.", "These are the 8 modes with the largest shares of the heat on this mesh of 1,210 wavevectors, each with its number of equivalent wavevectors, its frequency, speed and lifetime, and their joint share: branch 3 at q = (1/11, 0, 0), ×4, 17 cm⁻¹, 3.4 km/s, 78 ps, 5.2%; branch 1 at q = (1/11, 0, 0), ×4, 10 cm⁻¹, 2.1 km/s, 160 ps, 4.1%; branch 2 at q = (1/11, 0, 0), ×4, 11 cm⁻¹, 2.1 km/s, 160 ps, 3.9%; branch 1 at q = (1/11, 0, 1/5), ×8, 11 cm⁻¹, 1.4 km/s, 150 ps, 3.5%; branch 3 at q = (0, 0, 1/5), ×2, 19 cm⁻¹, 3.4 km/s, 86 ps, 3.2%; branch 3 at q = (1/11, 0, 1/5), ×8, 27 cm⁻¹, 3.5 km/s, 23 ps, 3.0%; branch 2 at q = (1/11, 0, 1/5), ×8, 17 cm⁻¹, 2.1 km/s, 59 ps, 2.8%; branch 3 at q = (1/11, 1/11, 0), ×4, 26 cm⁻¹, 3.5 km/s, 36 ps, 2.3%. The modes nearest Γ also stand for the longer waves that the mesh misses, so their shares, and those of the lowest frequencies, depend on the mesh. The four-phonon rates are sampled at random, so the lifetime and share of a mode that is scattered mostly that way can be far off.", "It would be 54% higher without four-phonon scattering, the same with one isotope of each element, and 1% lower by relaxation times, which treat every collision as resisting the flow. Tunnelling between modes gives 7% of it, or 0.13 W/(m K), which is left out of the shares of the heat above. Our own correction for the longest sound waves, which phono3py's mesh samples poorly, gives 14% of the conductivity. In grains of 100 nm, whose walls scatter every phonon, it is 1.21 W/(m K), or 63% as much. Of the heat in those grains, tunnelling aside, half is carried below 34 cm⁻¹ and nine tenths below 89, and the lowest three branches carry 59%. With the bulk crystal's tunnelling, the conductivity within such a grain is 1.25 W/(m K) along a, 1.25 along b and 1.11 along c. Tunnelling isn't calculated again for the mean values without four-phonon scattering, with one isotope of each element and in grains, but is held at 0.13 W/(m K).", "By the fitted force constants, the lowest optical mode at Γ is 41 cm⁻¹, moving the atoms mostly perpendicular to c, with 47% of its kinetic energy on Te, 33% on Ag and 20% on Zn; and the lowest mode of the waves that double the cell, at q = (1/2, 1/2, 0), is 33 cm⁻¹, moving the atoms mostly perpendicular to c, with 49% of its kinetic energy on Te and 41% on Ag. Under 40 cm⁻¹ the fit can be off by tens of cm⁻¹, and can hide a weak instability.", "A separate calculation of its harmonic spectrum, by frozen waves, found no imaginary mode at its own wavevectors."]}, "run_times": {"this_property": ["Drawing of randomly displaced supercells: 1 s on 4 vCPUs (AMD EPYC).", "r²SCAN+rVV10 single point, 128 runs: from 7 s (24 atoms, 12 k-points) to 28 s (40 atoms, 16 k-points) on 16 vCPUs (AMD EPYC), summing to 32 min.", "r²SCAN+rVV10 single point, 16 runs (24 atoms, 9 k-points): 26 to 30 s each on 4 vCPUs (AMD EPYC), summing to 7.5 min.", "r²SCAN DFPT permittivity and Born charges with their ground state (8 atoms, 5×5×5 k-mesh, further k-points of its own for the field's response): 54 s on 16 vCPUs (AMD EPYC).", "phono3py and FourPhonon, phonon Boltzmann transport with three-phonon scattering and randomly sampled four-phonon processes, after a fit of force constants to given forces (8 atoms, 1,210 three-phonon q-points): 2.3 min on 16 vCPUs (AMD EPYC).", "Together these used 9.9 vCPU-hours."]}}